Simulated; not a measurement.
{"material": "amorphous Hf₈₅La₁₅ oxide", "nominal_atomic_percent": {"Hf": 29.06, "La": 5.13, "O": 65.81}, "how_its_cells_were_made": "The learned potential PET-MAD-S 1.6 cooled 6 melts of about 100 atoms (starting temperature 4300 to 4500 K) at 94 to 98 K/ps, with its pressure corrected to DFT's, to 45% of their starting temperature, and then to 300 K in a few ps. VASP, in r²SCAN+rVV10 without spin, then relaxed each glass's atoms and volume at 0 K. Springs kept the hot anions from pairing. So fast a quench leaves more disorder than a real glass has, and the composition may really crystallise or unmix.", "cells": 6, "density": {"method": "The volume that VASP's r²SCAN+rVV10 gave after the learned potential's quench.", "known_error": "It was 4% from the measured density (root mean square) in 45 oxide glasses and dense films.", "g_per_cm3": 8.94}, "thermal_conductivity": {"method": "Calculated by the harmonic theory of Allen and Feldman, in r²SCAN+rVV10 without spin, by our plane-wave PAW DFT code. That relaxed each cell's atoms again at its volume, to 0.003 eV/Å, and found its force constants by perturbation theory, at 500 eV and Γ. They were interpolated to 4×4×4 wavevectors, with the long-ranged forces of the Born charges. A mode's diffusivity sums its couplings to the others by the heat flux, and we gave that sum's delta function a Gaussian's standard deviation of 1 to 1.1 meV, which is four spacings of the lower half of the modes. The modes have Bose–Einstein statistics, and the structure is frozen at every temperature. Anharmonicity, the long free paths of sound waves, any electrons' heat and a film's interfaces are left out.", "known_error": "It usually reads low, and it failed its check on films. For about 55 bulk oxide glasses at room temperature, it gave a median 0.8 of the measured value, and 0.65 to 1.1 for eight in ten. About a quarter of those were measured as diffusivities, which we multiplied by our own heat capacities. For 19 oxide and nitride films the median was 0.8 too, but that range was 0.5 to 1.6, and it predicted the changes between one laboratory's films no better than assuming none. In–Zn and In–Ga–Zn oxides read 0.45 to 0.75, and no oxide of Hf or Zr could be checked. Other temperatures are nearly unchecked, and the cold values can be much lower still, as Si₃N₄'s was at 100 K.", "numerical_tests": "In tests on three to fourteen oxide cells each, other k-points, a higher cutoff or HSE06 moved the value at 300 K by under 2%. Twice the atoms moved Al₂O₃'s by 2%, and SiO₂'s by −1 ± 8%. VASP's force constants, with our own sum, agreed within 3% in two cells.", "cautions": ["Some of these results are doubtful; see the notes after them."], "at_300_k_w_per_m_k": 0.827, "its_standard_error_over_the_cells": 0.01, "by_cell_at_300_k_w_per_m_k": {"1": 0.787, "2": 0.838, "3": 0.816, "4": 0.789, "5": 0.85, "6": 0.879}, "thermal_diffusivity_at_300_k_mm2_per_s": 0.335, "by_temperature_w_per_m_k": {"100 K": 0.419, "150 K": 0.571, "200 K": 0.685, "250 K": 0.768, "300 K": 0.827, "400 K": 0.9, "500 K": 0.94, "600 K": 0.964}, "notes_on_the_results": {"cautions": ["In cells 2 and 5, some interpolated modes away from Γ are imaginary, and are left out."]}}, "minimum_thermal_conductivity": {"method": "Cahill and Pohl's formula, for comparison, with the speeds of sound from Voigt's averages of VASP's r²SCAN+rVV10 elastic constants. For those a learned potential proposed how the ions follow a strain.", "known_error": "For about 75 oxides and nitrides, the value at 300 K was a median 1.0 times the measured one, and 0.7 to 1.6 for eight in ten. Such cells' Young's moduli average about a fifth under the measured ones, so the speeds are probably a tenth low.", "longitudinal_and_transverse_speeds_km_per_s": [4.64, 2.46], "at_300_k_w_per_m_k": 0.88, "at_high_temperature_w_per_m_k": 0.97}, "thermodynamics": {"method": "Our harmonic sums over the same r²SCAN+rVV10 modes of our DFT code, at constant volume.", "known_error": "They weren't checked against measurements. They leave out anharmonicity, expansion, the glass transition and the configurational entropy.", "heat_capacity_j_per_g_k": {"100 K": 0.121, "150 K": 0.177, "200 K": 0.221, "250 K": 0.253, "300 K": 0.276, "400 K": 0.306, "500 K": 0.323, "600 K": 0.333}, "vibrational_entropy_at_300_k_j_per_k_and_mole_of_atoms": 21.2, "zero_point_energy_mev_per_atom": 65.0}, "vibrations": {"method": "Our sums over the same harmonic r²SCAN+rVV10 modes and Allen–Feldman diffusivities of our DFT code, with the cells pooled. A participation ratio is 1 where all atoms share a mode's energy equally.", "known_error": "They weren't checked against measurements. In four cells of various glasses, VASP's wavenumbers agreed within about 5 cm⁻¹ (root mean square). So small a cell describes the lowest band poorly, and overstates a localised mode's participation ratio.", "columns": ["per cent of the modes", "their mean diffusivity in mm²/s", "per cent of the conductivity at 300 K", "their mean participation ratio at Γ", "per cent of the infrared intensity at Γ, by the Born charges of every cell"], "by_wavenumber_per_cm": {"0 to 50": [2.1, 0.761, 6.1, 0.2, 0.2], "50 to 100": [9.3, 0.456, 16.3, 0.25, 0.9], "100 to 150": [10.8, 0.398, 16.2, 0.28, 1.8], "150 to 200": [9.5, 0.328, 11.4, 0.32, 4.2], "200 to 250": [8.4, 0.24, 7.1, 0.35, 5.6], "250 to 300": [6.4, 0.254, 5.5, 0.33, 13.6], "300 to 350": [6.5, 0.292, 6.0, 0.32, 16.3], "350 to 400": [6.8, 0.314, 6.4, 0.32, 15.4], "400 to 450": [7.2, 0.323, 6.5, 0.33, 11.9], "450 to 500": [6.9, 0.304, 5.4, 0.31, 9.3], "500 to 550": [6.4, 0.29, 4.4, 0.3, 6.5], "550 to 600": [5.6, 0.282, 3.4, 0.28, 5.4], "600 to 650": [4.0, 0.278, 2.2, 0.26, 3.8], "650 to 700": [3.1, 0.293, 1.5, 0.26, 1.6], "700 to 750": [3.3, 0.241, 1.2, 0.22, 1.7], "750 to 800": [2.6, 0.137, 0.5, 0.14, 1.0], "800 to 850": [1.2, 0.068, 0.1, 0.06, 0.8]}}, "dielectric_response": {"method": "Perturbation theory in r²SCAN+rVV10 by our DFT code, on a shifted 2×2×2 mesh, with the ions' part from the harmonic modes at Γ. One soft mode can dominate that part in a cell, so these are medians over every cell.", "known_error": "These weren't themselves checked against measurements. In 356 oxide cells both constants were a median 2% above those of a method in VASP, whose static constant erred by about 25% against measured oxides. That one was 1.6 to 1.8 times too high for five of nine films with much La or Zr, and only 0.4 to 0.6 of the four highest measured constants, those of Nb₂O₅, SrTa₂O₆, LaLuO₃ and a bismuth borate.", "electronic_dielectric_constant": 4.32, "static_dielectric_constant": 20.6, "mean_born_charges_e": {"Hf": 4.93, "La": 4.29, "O": -2.52}}, "run_times": ["r²SCAN+rVV10 relaxation, perturbation theory with a field and Allen–Feldman sums in our DFT code, 6 runs (97 to 102 atoms): 531 to 1,034 s each on 16 vCPUs (AMD EPYC)."]}